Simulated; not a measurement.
{"formula": "LaAu2As2", "space_group": "I4/mmm", "property": "orbital make-up of the electronic states", "method": {"name": "r²SCAN, with Löwdin's projections of the states", "program": "our DFT code", "known_error": "In our tests on 61 crystals, our DFT code and VASP agreed within 0.05 eV on a centre and 1 point on a share nine times in ten, but another choice of orbitals often changes a share by 10 to 60% of itself, and typically moves a centre by 0.1 eV, or by 0.3 for an early metal's d and 0.7 for a metal's p."}, "notes": ["Our DFT code projects the states on free atoms' orbitals, made orthogonal by Löwdin's method, and our own script averages over energy, so counts and shares are approximate.", "A shell's centre is the mean energy of the middle 80% of its filled states, over all its element's atoms, and its marks are the means around their 10% and 90% points. Its count includes its share of the bonds, so a formally empty shell has one too.", "Energies are from the Fermi level, and states are counted down to −12 eV, or −17 for La 5d, As 4s and As 4p. A shell may have gaps between its marks, so its centre is a mean and needn't be a level. Weight in a distant band can pull a mark far out, and the centre too.", "Densities of states are of both spins, and are converged to about 5%, except beside narrow peaks and in dips. Those at the Fermi level are averaged over about 0.1 eV, so beside a steep edge they take in its tail.", "The rest of the states lies in shells that aren't named, such as most elements' outer s, or in no orbital, as between the atoms. Most metals' empty p shells aren't projected on, so their neighbours' counts and shares take in part of that weight.", "The d shell of La is wide enough to take in part of the neighbours' states, so its weight in the filled states and at the Fermi level can be too high.", "The f shell of La is empty in the free atom, so its count is mixed in from other states, and its weight in the filled states and at the Fermi level depends much on the projection.", "These states are calculated without spin–orbit coupling, which would split Au 5d."], "values": {"filled_shells": {"La 5d": {"electrons_per_atom": 2.1, "centre_eV": -2.98, "lower_mark_eV": null, "upper_mark_eV": -0.4}, "La 4f": {"electrons_per_atom": 0.2, "centre_eV": -1.63, "lower_mark_eV": -5.4, "upper_mark_eV": -0.2}, "Au 5d": {"electrons_per_atom": 9.6, "centre_eV": -4.74, "lower_mark_eV": -6.2, "upper_mark_eV": -2.6}, "As 4s": {"electrons_per_atom": 1.7, "centre_eV": -11.19, "lower_mark_eV": -12.7, "upper_mark_eV": -3.8}, "As 4p": {"electrons_per_atom": 3.7, "centre_eV": -3.75, "lower_mark_eV": -6.7, "upper_mark_eV": -0.9}}, "states_at_the_fermi_level_per_eV_per_atom": 0.41, "mean_states_per_eV_per_atom_in_ranges_from_the_fermi_level": {"−1.5 to 0 eV": 0.39, "−0.3 to 0 eV": 0.4, "0 to 0.3 eV": 0.39, "0 to 1.5 eV": 0.39}, "shares_at_the_fermi_level_percent": {"As 4p": 43, "La 5d": 23, "Au 5d": 12, "La 4f": 8, "As 4s": 3, "the rest": 11}, "states_at_the_fermi_level_per_eV_per_atom_of_its_element": {"La 5d": 0.46, "La 4f": 0.16, "Au 5d": 0.13, "As 4s": 0.035, "As 4p": 0.44}}, "structure": {"cell": {"a": 4.187, "c": 12.288}, "sites": [["La", "2a", 0, 0, 0], ["Au", "4d", 0, 0.5, 0.25], ["As", "4e", 0, 0, 0.3909]], "relaxed_in": "r²SCAN", "starting_structure": "a calculated one from the Alexandria database"}, "ground_state": {"method": "r²SCAN", "program": "our DFT code", "energy_above_hull_meV_per_atom": 138, "magnetic_order": "none"}, "notes_on_the_results": {"notes": ["Part of La 5d lies far down, among the s bands, which pull its lower mark down to −9.5 eV, so that isn't given as a value.", "Within 1.5 eV of the Fermi level the density of states, per eV and atom and averaged over about 0.1 eV, is highest (0.81) at the upper end of that range. Within 1.5 eV of the Fermi level it is lowest (0.27) at +0.70 eV.", "The remaining notes are on the crystal's structure and ground state.", "Another structure of this formula, one from Alexandria in space group Cmcm, lies 98 meV per atom below the crystal."]}, "run_times": {"this_property": ["Our DFT code, r²SCAN single point with density of states (5 atoms, 9×9×9 k-mesh, 17×17×17 k-mesh for the density of states): 24 s on 16 vCPUs (Intel Xeon)."]}}